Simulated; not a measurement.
{"formula": "PtS", "space_group": "P4_2/m", "property": "point defect", "of": {"defect": "Pt vacancy", "site": ["Pt", "2e", 0, 0, 0.25]}, "method": {"name": "HSE06 supercell at one k-point, with the atoms held where r²SCAN left them after a search in PBEsol, and corrected for its size", "program": "VASP 6.6.1, with our DFT code for the band gap and the permittivities, and pydefect 0.10.1 for the correction", "known_error": "This sort of defect wasn't checked systematically, but donors' levels deeper than 0.1 eV were 0.3 eV from measured ones on average, and anion vacancies' 0.5 eV."}, "notes": ["Charges from +2 to −2 were calculated, in a supercell of 64 atoms whose images lie 11.3 Å apart. There, at one mean-value k-point, away from Γ, VASP relaxed 22 defect structures with PBEsol, and then, with r²SCAN, the best at each charge that the defect held. A relaxation stops, often at its first step in the second functional, once it is predicted to gain under 4 meV more in the first or 8 meV in the second, and that gain is counted. One that runs out of steps may have up to 50 meV left. The size correction (after Kumagai and Oba) uses a static permittivity of 15.3 to 15.9 by axis, from our DFT code's perturbation theory with r²SCAN. That functional gives this crystal a direct gap of only 0.54 eV, so the permittivity is a rough one, from a coarse k-mesh that avoids the points of high symmetry. Of three sites it is on the one that is lowest at a charge of −2, by 0.00 and 0.66 eV in PBEsol. Its other charges were started only there, and on another site its levels may differ.", "At a charge of 0 or above, the vacancy's holes can bond the anions around it in many ways. So further starting structures brought those anions together, or moved one towards the empty site. The most promising new structures, if any, were also relaxed in r²SCAN, and count where it finds them clearly lower. A still lower one isn't ruled out.", "The remaining notes are on the crystal's structure and ground state.", "A real form can lie above another if it is made at high pressure or temperature. DFT can also misrank two forms, as r²SCAN puts rutile above anatase, and hcp Co above bcc."], "caution": "Some of these results are doubtful; see the notes after them.", "values": {"host_band_gap_eV": 1.25, "stable_charges": [0, -1, -2], "transition_levels": [{"charges": "0/-1", "above_valence_band_eV": null, "below_conduction_band_eV": null}, {"charges": "-1/-2", "above_valence_band_eV": null, "below_conduction_band_eV": null}]}, "structure": {"cell": {"a": 6.45, "c": 6.616}, "sites": [["Pt", "2c", 0, 0.5, 0], ["Pt", "2e", 0, 0, 0.25], ["Pt", "4j", 0.4709, 0.2556, 0], ["S", "8k", 0.1937, 0.3072, 0.2269]], "relaxed_in": "r²SCAN", "starting_structure": "a calculated one from the Materials Project"}, "ground_state": {"method": "r²SCAN", "program": "our DFT code", "energy_above_hull_meV_per_atom": 36, "magnetic_order": "none"}, "notes_on_the_results": {"notes": ["VASP then ran HSE06 on three of the defect's structures and on the perfect cell, with the atoms held. Those are the states that were stable in r²SCAN or might become so, and the hybrid hasn't tested any other charge. The valence-band top is the perfect cell's highest level, moved by r²SCAN's step from its k-point to the true top, and the gap of 1.3 eV is HSE06's by our DFT code. These values leave out spin–orbit coupling, which narrows the ground state's gap by 0.07 eV.", "A carrier is widely spread in the hybrid. In so small a cell its exchange with itself and the size correction then make its level too deep, so that isn't settled. In our tests such acceptors came out 0.15 to 0.35 eV deeper than measured.", "As the Fermi level rises through the gap, the defect's charge goes from 0 to −1, then −2. (0/−1) isn't settled, and came out 0.18 eV above the valence-band top and 1.08 eV below the conduction-band bottom. (−1/−2) isn't settled, and came out 0.45 eV above the valence-band top and 0.80 eV below the conduction-band bottom. No positive state was found to be stable in the gap.", "Counting from the valence-band top, the study from r²SCAN's energies, in the same gap, has (0/−1) shallow, about 0.056 eV from the valence-band top by a hydrogen-like model; (−1/−2) shallow, about 0.23 eV from the valence-band top by a hydrogen-like model.", "At a charge of −2, its 4 nearest S (at first 2.35 Å away) move by under 0.05 Å on average. At a charge of −1, with one unpaired electron and 62% of the atoms' spin on four Pt, its 4 nearest S (at first 2.35 Å away) move by under 0.05 Å on average. At a charge of 0, its 4 nearest S (at first 2.35 Å away) move by under 0.05 Å on average.", "At a charge of 0 and −1 a carrier has a wide orbital, which in so small a cell gains up to 0.12 eV too much by exchange with itself, so it may be bound that much less.", "The remaining notes are on the crystal's structure and ground state.", "The crystal lies 36 meV per atom above another structure of this formula, a measured one (COD 1011334) in space group P4_2/mmc.", "In r²SCAN, a gap as narrow as this crystal's is often half the real one, or less."]}, "run_times": {"this_property": ["Our DFT code, r²SCAN single point (16 atoms, 36 k-points): 6 s on 4 vCPUs (AMD EPYC).", "Our DFT code, HSE06 single point with band energies (16 atoms, 54 k-points, bands at 5 k-points): 1.7 min on 16 vCPUs (AMD EPYC).", "Our DFT code, r²SCAN single point with band energies (16 atoms, 5×5×5 k-mesh, bands at 4 k-points): 14 s on 4 vCPUs (AMD EPYC).", "Our DFT code, r²SCAN DFPT permittivity and Born charges with their ground state (16 atoms, 32 k-points): 2.5 min on 16 vCPUs (AMD EPYC).", "Our DFT code, r²SCAN DFPT Γ-point phonons with their ground state (16 atoms, 32 k-points): 10 min on 16 vCPUs (AMD EPYC).", "pydefect, finite-size charge corrections, 21 runs: 1 to 4 s each on 4 vCPUs, summing to 55 s.", "Its runs, timed or not, include those on the perfect crystal, and the semilocal search for the defect's structures."]}}